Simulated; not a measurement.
{"material": "amorphous SiO₂/largely crystalline HfO₂ with an oxide layer of 50% Li and 50% Ti", "family": "dipole layers between amorphous silica and largely crystalline hafnia", "design": {"dopant": "Li", "codopant": "Ti", "share": 50}, "added_cations_1e14_per_cm2": {"Li": 3.63, "Ti": 3.63}, "method": "Learned potentials made this structure. NEP89 quenched the two films, and PET-MAD relaxed them, and then, with every mass set to 25 u, melted the middle of the stack at 5000 K, held it at 3200 K for 4.5 ps, cooled it to 1400 K in 9 ps and then to 100 K, and relaxed it. r²SCAN at 500 eV (PAW, Γ point, dipole correction) then relaxed it for up to 12 steps, towards 0.12 eV/Å. Atoms tagged 0 stayed where the potentials put them, and those tagged 2 moved as one body. The undoped stacks' and crystalline oxides' values were calculated beforehand in the DFT code, with the same PAW files. A threshold shift is the vacuum step of a blank, which is the same stack with a layer of HfO₂, less this stack's.", "check_against_measurements": "This method missed its check: for six elements, differences between mean shifts were 0.32 V off, where 0.25 was allowed and predicting no change gives 0.44. That supports a large change's direction, and not its size. The other quantities are unchecked. No measured shift was compared for Li. Measured with Ti alone, in other stacks: about +0.25 V for 1 nm of its oxide (Maeng et al., Applied Physics Letters 96, 082905, 2010).", "limits": "There is no silicon channel, gate metal or fixed charge, and the layer was put at the interface by hand. The potentials have no explicit long-range electrostatics. PET-MAD's energies favour large dipoles more than r²SCAN's do, so it probably exaggerates differences between layers. The slab's free faces can set its gap. The melt's height is fixed by an assumed volume for each oxide, which the added thickness mostly repeats.", "note": "This is one small glass. Its step scatters from glass to glass by 0.6 to 1.2 V, depending on the layer, so only the mean of many is a prediction. A state's shares are as the DFT code divides it among the atoms, and another division would give other shares.", "zero_of_the_shifts": "The blank only adds HfO₂ to HfO₂, which should shift nothing, yet its vacuum step lies 0.26 ± 0.05 V from that of the stack with no layer, for an unknown cause. So the zero of these shifts is unsure by about that much, and those from the blank were mostly more negative than the measured ones.", "threshold_shift_of_all_cells_V": {"mean": -0.652, "standard_error": 0.075, "cells": 128, "mean_from_the_stack_with_no_layer": -0.387}, "r2SCAN": {"vacuum_step_hafnia_less_silica_eV": -0.671, "slab_gap_eV": 2.706, "highest_filled_state_shares": {"O": 0.93, "Si": 0.05, "Hf": 0.0, "Ti": 0.0, "Li": 0.02}, "lowest_empty_state_shares": {"O": 0.24, "Si": 0.01, "Hf": 0.01, "Ti": 0.74, "Li": 0.0}, "threshold_shift_V": -0.879, "largest_force_left_eV_per_angstrom": 0.091, "dopants": {"Li": {"effective_coordination_number": 3.05, "oxygen_bond_angstrom": 1.897, "share_of_its_oxygens_on_Si": 0.62, "share_of_its_oxygens_on_Hf": 0.38}, "Ti": {"effective_coordination_number": 3.78, "oxygen_bond_angstrom": 1.819, "share_of_its_oxygens_on_Si": 0.43, "share_of_its_oxygens_on_Hf": 0.36}}, "Si_O_Si_bridges": 42, "oxygens_on_one_Si": 12, "O_O_bonds": 0}, "structure_from_the_learned_potentials": {"cell_angstrom": [10.5, 10.5, 28.0], "elements": "O O Si O O O O O O O Si O O O Si Si O O Si Si O O Si Si O O Si O Si Si O Si Si Si Si Si O Si Si O Si O Si O O O O O Si O O O O O O Si O O O O O O O Si O O Si O O O O O Hf O O Hf O O O O O Hf Hf Hf O Hf O O O O Hf O O O Hf O O Hf Hf O O O O O O O Hf O O O Hf Hf Hf O O O O O O O O Hf O O O Hf Hf Hf O Hf O Hf O O Hf O O O O Hf Hf Hf O O Ti O Ti O Ti O Li Li O O O Li O O Ti O Li O", "tags": "010111010010110100001001011111000111000000000101000011110111110111111000211212212211112222212211112211211212211121122121221121121222211211221221111111111111111111", "positions_angstrom": [[8.918, 8.432, 8.343], [5.041, 8.781, 11.824], [9.775, 1.052, 7.109], [7.889, 9.907, 10.158], [2.229, 4.691, 14.539], [5.869, 0.742, 11.102], [4.837, 8.443, 7.941], [10.228, 8.44, 10.384], [6.283, 1.078, 8.557], [0.777, 1.049, 6.522], [8.62, 6.656, 14.527], [5.702, 6.305, 5.513], [3.744, 0.156, 12.323], [4.816, 6.688, 9.892], [7.134, 6.383, 6.385], [3.549, 9.351, 11.278], [3.78, 4.45, 5.258], [2.109, 9.531, 5.397], [1.842, 8.138, 6.238], [5.511, 2.351, 7.911], [0.295, 8.642, 12.777], [2.535, 3.349, 7.211], [4.111, 5.93, 5.908], [8.788, 3.429, 10.364], [6.579, 3.515, 7.688], [2.335, 8.373, 11.42], [0.426, 1.432, 10.026], [0.963, 6.25, 11.166], [0.79, 7.847, 11.425], [8.676, 8.464, 9.905], [4.159, 5.885, 7.532], [8.142, 3.76, 7.41], [2.794, 3.078, 8.78], [0.209, 10.3, 12.826], [2.195, 5.134, 11.226], [1.454, 3.562, 13.633], [8.94, 2.442, 6.81], [2.239, 0.499, 6.095], [9.228, 8.556, 6.752], [8.087, 7.658, 5.983], [5.133, 6.892, 8.375], [8.111, 5.044, 6.385], [3.501, 2.99, 5.947], [4.367, 2.756, 8.98], [4.866, 2.257, 6.437], [0.715, 0.432, 11.341], [2.849, 6.98, 5.589], [8.594, 4.682, 11.326], [3.508, 9.333, 8.27], [3.264, 0.193, 7.376], [6.653, 6.576, 7.927], [2.259, 8.384, 7.807], [7.871, 7.231, 10.599], [8.769, 6.734, 12.918], [1.707, 3.851, 12.076], [5.392, 10.315, 12.361], [0.204, 7.961, 6.295], [2.562, 4.422, 9.778], [7.731, 2.184, 10.377], [6.445, 5.595, 12.407], [9.946, 7.301, 15.118], [0.925, 10.388, 14.324], [8.663, 4.085, 8.921], [7.048, 0.775, 9.972], [3.553, 9.888, 9.775], [10.208, 2.734, 10.647], [7.863, 6.058, 11.765], [1.851, 1.89, 9.377], [3.246, 5.916, 12.274], [9.102, 10.183, 6.5], [2.8, 1.732, 5.164], [9.939, 0.973, 8.729], [10.196, 7.998, 22.409], [4.855, 10.231, 19.095], [8.565, 0.156, 19.052], [6.696, 2.75, 22.411], [4.742, 3.282, 12.693], [1.449, 4.043, 22.783], [3.196, 1.275, 21.022], [8.626, 3.051, 17.739], [10.194, 9.249, 20.825], [3.196, 2.748, 22.409], [5.268, 1.709, 16.46], [9.959, 8.97, 18.727], [9.828, 9.852, 16.798], [9.502, 3.688, 15.694], [8.446, 1.604, 22.836], [3.196, 6.526, 21.024], [6.697, 6.525, 21.023], [8.444, 9.293, 22.783], [8.446, 5.412, 21.311], [1.215, 5.498, 19.187], [10.197, 6.527, 21.02], [1.445, 1.602, 22.834], [8.865, 1.061, 17.167], [3.253, 4.86, 17.309], [9.209, 0.395, 12.955], [10.378, 3.954, 18.754], [3.196, 7.999, 22.411], [4.946, 1.602, 22.835], [2.223, 9.825, 16.664], [2.103, 2.182, 14.067], [10.196, 1.276, 21.023], [1.306, 10.153, 19.208], [6.544, 5.539, 17.129], [4.947, 6.852, 22.835], [3.443, 3.496, 18.681], [6.695, 9.248, 20.827], [10.195, 4.0, 20.829], [3.054, 7.526, 18.287], [3.028, 9.439, 18.555], [6.783, 4.295, 18.668], [6.697, 7.998, 22.41], [0.546, 7.804, 17.532], [7.384, 2.844, 12.992], [4.942, 4.043, 22.784], [8.443, 4.045, 22.785], [0.195, 1.975, 16.46], [6.696, 1.276, 21.024], [3.332, 1.943, 17.294], [8.448, 6.852, 22.836], [4.946, 0.162, 21.31], [8.292, 5.124, 14.98], [0.164, 4.829, 16.879], [3.196, 3.999, 20.825], [2.107, 1.179, 15.837], [6.7, 9.419, 18.54], [1.445, 0.163, 21.308], [4.992, 5.093, 19.285], [4.946, 5.413, 21.311], [4.945, 9.293, 22.784], [8.445, 0.164, 21.31], [6.696, 3.998, 20.828], [5.636, 8.121, 17.356], [1.786, 6.175, 17.395], [1.444, 9.293, 22.781], [1.509, 2.905, 18.94], [8.55, 5.085, 19.266], [3.196, 9.247, 20.826], [10.196, 2.749, 22.411], [0.702, 8.702, 15.647], [1.445, 5.413, 21.311], [1.445, 6.852, 22.836], [4.046, 0.851, 15.177], [3.165, 6.14, 14.176], [4.859, 6.07, 14.803], [7.812, 1.292, 13.682], [8.328, 1.844, 15.326], [6.007, 4.004, 13.587], [10.396, 3.592, 13.973], [4.623, 6.601, 18.349], [5.017, 6.64, 11.603], [2.222, 7.27, 15.321], [5.796, 3.164, 15.244], [6.344, 0.107, 13.593], [3.785, 1.764, 13.507], [8.204, 8.114, 18.668], [6.837, 0.401, 17.061], [6.064, 6.86, 16.08], [7.358, 7.555, 15.051], [5.076, 2.691, 10.967], [5.489, 2.77, 18.246]]}, "structure_after_r2SCAN": {"cell_angstrom": [10.5, 10.5, 28.0], "elements": "O O Si O O O O O O O Si O O O Si Si O O Si Si O O Si Si O O Si O Si Si O Si Si Si Si Si O Si Si O Si O Si O O O O O Si O O O O O O Si O O O O O O O Si O O Si O O O O O Hf O O Hf O O O O O Hf Hf Hf O Hf O O O O Hf O O O Hf O O Hf Hf O O O O O O O Hf O O O Hf Hf Hf O O O O O O O O Hf O O O Hf Hf Hf O Hf O Hf O O Hf O O O O Hf Hf Hf O O Ti O Ti O Ti O Li Li O O O Li O O Ti O Li O", "tags": "010111010010110100001001011111000111000000000101000011110111110111111000211212212211112222212211112211211212211121122121221121121222211211221221111111111111111111", "positions_angstrom": [[8.918, 8.432, 8.343], [4.931, 8.774, 11.851], [9.775, 1.052, 7.109], [7.785, 9.858, 10.13], [2.05, 4.74, 14.468], [5.834, 0.742, 11.122], [4.837, 8.443, 7.941], [10.105, 8.453, 10.443], [6.283, 1.078, 8.557], [0.777, 1.049, 6.522], [8.484, 6.65, 14.444], [5.702, 6.305, 5.513], [3.653, 0.182, 12.274], [4.794, 6.711, 9.884], [7.134, 6.383, 6.385], [3.465, 9.353, 11.265], [3.78, 4.45, 5.258], [2.109, 9.531, 5.397], [1.842, 8.138, 6.238], [5.511, 2.351, 7.911], [0.258, 8.636, 12.801], [2.535, 3.349, 7.211], [4.111, 5.93, 5.908], [8.769, 3.41, 10.36], [6.579, 3.515, 7.688], [2.233, 8.386, 11.353], [0.418, 1.44, 10.013], [0.883, 6.252, 11.118], [0.7, 7.836, 11.424], [8.585, 8.432, 9.888], [4.159, 5.885, 7.532], [8.142, 3.76, 7.41], [2.794, 3.078, 8.78], [0.082, 10.305, 12.763], [2.122, 5.141, 11.183], [1.303, 3.59, 13.57], [8.94, 2.442, 6.81], [2.239, 0.499, 6.095], [9.228, 8.556, 6.752], [8.087, 7.658, 5.983], [5.133, 6.892, 8.375], [8.111, 5.044, 6.385], [3.501, 2.99, 5.947], [4.367, 2.756, 8.98], [4.866, 2.257, 6.437], [0.67, 0.423, 11.313], [2.849, 6.98, 5.589], [8.533, 4.649, 11.324], [3.508, 9.333, 8.27], [3.264, 0.193, 7.376], [6.653, 6.576, 7.927], [2.259, 8.384, 7.807], [7.783, 7.171, 10.516], [8.67, 6.755, 12.838], [1.617, 3.865, 12.022], [5.289, 10.312, 12.361], [0.204, 7.961, 6.295], [2.531, 4.43, 9.746], [7.746, 2.137, 10.373], [6.356, 5.574, 12.344], [9.826, 7.227, 15.063], [0.723, 10.46, 14.272], [8.663, 4.085, 8.921], [7.01, 0.759, 9.983], [3.535, 9.892, 9.766], [10.202, 2.742, 10.628], [7.773, 6.026, 11.709], [1.857, 1.888, 9.382], [3.158, 5.934, 12.221], [9.102, 10.183, 6.5], [2.8, 1.732, 5.164], [9.939, 0.973, 8.729], [9.965, 7.998, 22.274], [4.633, 10.228, 18.948], [8.356, 0.156, 18.931], [6.464, 2.75, 22.276], [4.589, 3.29, 12.683], [1.217, 4.044, 22.648], [2.964, 1.275, 20.887], [8.407, 3.047, 17.602], [9.963, 9.25, 20.69], [2.964, 2.749, 22.274], [5.074, 1.685, 16.394], [9.754, 8.962, 18.594], [9.644, 9.852, 16.662], [9.294, 3.677, 15.578], [8.215, 1.605, 22.7], [2.964, 6.526, 20.888], [6.466, 6.525, 20.888], [8.213, 9.294, 22.648], [8.215, 5.413, 21.176], [0.99, 5.505, 19.05], [9.965, 6.528, 20.884], [1.213, 1.603, 22.698], [8.673, 1.049, 17.066], [3.034, 4.854, 17.169], [9.052, 0.332, 12.792], [10.157, 3.955, 18.624], [2.965, 7.999, 22.275], [4.714, 1.603, 22.7], [2.03, 9.818, 16.546], [1.942, 2.215, 14.022], [9.964, 1.276, 20.888], [1.084, 10.145, 19.073], [6.355, 5.57, 17.009], [4.715, 6.853, 22.7], [3.22, 3.511, 18.566], [6.464, 9.249, 20.692], [9.964, 4.0, 20.694], [2.844, 7.504, 18.157], [2.81, 9.408, 18.443], [6.561, 4.303, 18.543], [6.466, 7.998, 22.275], [0.364, 7.818, 17.41], [7.216, 2.84, 12.925], [4.71, 4.044, 22.649], [8.211, 4.045, 22.65], [-0.0, 1.993, 16.386], [6.465, 1.276, 20.888], [3.131, 1.937, 17.224], [8.217, 6.853, 22.7], [4.714, 0.163, 21.175], [8.089, 5.117, 14.846], [-0.05, 4.819, 16.742], [2.964, 3.999, 20.69], [1.905, 1.193, 15.787], [6.485, 9.416, 18.42], [1.213, 0.164, 21.173], [4.771, 5.105, 19.146], [4.714, 5.414, 21.176], [4.714, 9.293, 22.648], [8.213, 0.164, 21.175], [6.464, 3.998, 20.692], [5.423, 8.137, 17.209], [1.557, 6.161, 17.261], [1.212, 9.294, 22.646], [1.288, 2.915, 18.822], [8.328, 5.08, 19.13], [2.965, 9.248, 20.691], [9.965, 2.749, 22.276], [0.534, 8.715, 15.518], [1.214, 5.414, 21.176], [1.213, 6.853, 22.7], [3.858, 0.843, 15.111], [3.036, 6.162, 14.113], [4.746, 6.044, 14.688], [7.682, 1.279, 13.57], [8.193, 1.807, 15.199], [5.869, 4.014, 13.568], [10.237, 3.616, 13.877], [4.387, 6.554, 18.132], [4.944, 6.628, 11.603], [2.095, 7.306, 15.207], [5.672, 3.144, 15.204], [6.212, 0.102, 13.613], [3.618, 1.779, 13.476], [7.99, 8.125, 18.513], [6.647, 0.393, 16.944], [5.922, 6.898, 15.958], [7.24, 7.587, 14.943], [4.938, 2.626, 10.996], [5.282, 2.766, 18.158]]}, "run_times": ["melt and quench of 2 cells with the learned potential PET-MAD, 64 runs (162 atoms): 2,114 to 5,623 s each on 4 vCPUs (AMD EPYC, Intel Xeon).", "r²SCAN relaxation, 128 runs (162 atoms): 72 to 1,006 s each on 16 vCPUs (AMD EPYC, Intel Xeon).", "HSE06 single point, 4 runs (162 atoms): 407 to 1,090 s each on 16 vCPUs (AMD EPYC, Intel Xeon)."]}